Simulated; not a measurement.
{"formula": "CaAgZnF6", "space_group": "P4_2nm", "property": "dielectric response", "method": {"name": "r²SCAN finite displacements for the vibrations and the Born charges, by forces and Berry phases, and HSE06 perturbation theory for the electronic permittivity, at 0 K, in its magnetic order and averaged over that order's domains", "program": "dft", "known_error": "In our tests of this method on magnetic insulators in which HSE06 gave a value, most of them with a U, the electronic permittivity was typically 5% from the measured one (12 crystals, whose mean errors reached 10%), and the static one typically 7% (15, many measured at room temperature, whose mean errors reached 21%), but no tested crystal had a moment on a 4d or 5d metal."}, "notes": ["Perturbation theory here doesn't take r²SCAN with spin, so the electronic permittivity is HSE06's, on the same structure.", "The indices and the reflectance, at normal incidence, hold well below the gap and above the vibrations, and the polarisability is by Clausius and Mossotti's relation. A single permittivity is a mean over directions, and the single index and the reflectance follow from the mean electronic permittivity. The principal indices are listed lowest first, and the birefringence is their spread.", "Tensors have x along a and y in the plane of a and b, and a Born tensor is that of the atom at its site's listed position, with a row for each direction of the field. An element's sites are numbered in the structure's order.", "The listed frequencies are harmonic, at Γ and transverse, with each degenerate set given once, and a negative one is imaginary. Stability away from Γ wasn't calculated.", "The remaining notes are on the crystal's structure and ground state.", "r²SCAN can choose the wrong magnetic order, or give one to a crystal that really has none."], "caution": "Some of these results are doubtful; see the notes after them.", "values": {"static_permittivity": null, "electronic_permittivity": 2.52, "ionic_permittivity": null, "refractive_index": 1.59, "principal_refractive_indices": [1.56, 1.601, 1.601], "birefringence": 0.042, "reflectance_below_the_gap": 0.052, "electronic_polarisability_Å3_per_formula_unit": 10.0, "static_permittivity_tensor": null, "electronic_permittivity_tensor": [[2.56, 0, 0], [0, 2.56, 0], [0, 0, 2.43]], "born_charges_e": [{"site": "Ag", "mean": 2.27, "tensor": [[2.34, -0.4, 0], [-0.4, 2.34, 0], [0, 0, 2.11]]}, {"site": "Ca", "mean": 2.45, "tensor": [[2.43, -0.13, 0], [-0.13, 2.43, 0], [0, 0, 2.51]]}, {"site": "Zn", "mean": 2.45, "tensor": [[2.47, -0.08, 0], [-0.08, 2.47, 0], [0, 0, 2.39]]}, {"site": "F1", "mean": -1.21, "tensor": [[-1.1, -0.38, -0.09], [-0.38, -1.1, -0.09], [0, 0, -1.42]]}, {"site": "F2", "mean": -1.18, "tensor": [[-1.33, -0.73, -0.02], [-0.73, -1.33, -0.02], [-0.02, -0.02, -0.89]]}, {"site": "F3", "mean": -1.19, "tensor": [[-1.19, -0.52, -0.19], [-0.52, -1.19, -0.19], [-0.01, -0.01, -1.2]]}], "infrared_active_frequencies_cm-1": [-85, 59, 81, 128, 146, 153, 172, 197, 216, 218, 234, 259, 284, 287, 296, 329, 358, 360, 393, 402, 430, 479], "permittivity_that_each_adds": null, "other_optical_frequencies_cm-1": [30, 79, 115, 126, 165, 167, 189, 202, 216, 303, 321, 367, 413, 427, 492], "highest_polar_longitudinal_frequency_cm-1": 517}, "structure": {"cell": {"a": 4.909, "c": 10.37}, "sites": [["Ag", "2a", 0, 0, 0], ["Ca", "2a", 0, 0, 0.3291], ["Zn", "2a", 0, 0, 0.6667], ["F", "4c", 0.1862, 0.1862, 0.8161], ["F", "4c", 0.1974, 0.1974, 0.5089], ["F", "4c", 0.2163, 0.2163, 0.166]], "relaxed_in": "r²SCAN", "starting_structure": "a calculated one from the Alexandria database"}, "ground_state": {"method": "r²SCAN", "program": "dft", "energy_above_hull_meV_per_atom": 75, "magnetic_order": "antiferromagnetic"}, "notes_on_the_results": {"notes": ["The static permittivity is too unsure to count as a result. A vibration at Γ is imaginary, at 85i cm⁻¹, so in r²SCAN the crystal would distort, unless zero-point motion or heat holds it. The ions' response holds only at a minimum. Moving the atoms along the vibration at 85i cm⁻¹ would lower the space group to Cm or Pc, or further, depending on how its components are combined. From the electrons and the real vibrations alone, the static permittivity would be 8.27 in the plane of a and b and 5.94 along c, with a mean of 7.49. That leaves out a polar vibration that came out imaginary or at zero, so a real crystal's value may be far higher for a field along that vibration's dipole.", "The lowest optical vibration's kinetic energy is 88% F, and the highest one's 93% F.", "By site, the lowest vibration's kinetic energy is 61% F1 and 26% F3.", "Where the gap without exact exchange is narrow or closed, as it is here, HSE06's electronic permittivity can be far off.", "For comparison, the crystal was relaxed again and calculated wholly in PBEsol, with a U of 5 eV on Ag. Its volume there is 0.2% smaller. Its gap on the k-mesh is then 1.11 eV. That gives a mean electronic permittivity of 3.36 and no firm static one, with the lowest vibration at 75i cm⁻¹. That relaxation, and any run in PBEsol with phonons or Berry phases, count in this record's times, but not in its values.", "The remaining notes are on the crystal's structure and ground state.", "Without a U, the gap in r²SCAN of a compound with moments on an open d shell can be several times too narrow."]}, "run_times": {"this_property": ["r²SCAN finite-difference Γ-point phonons with their ground state (36 atoms, 72 k-points, spin-polarised): 78 min on 16 vCPUs (Intel Xeon).", "r²SCAN single point with Berry-phase polarisation, 55 runs (36 atoms, 128 k-points, spin-polarised): 85 s to 4.4 min each on 16 vCPUs, summing to 2.5 h.", "HSE06 single point (36 atoms, 24 k-points, spin-polarised): 4.6 min on 16 vCPUs (Intel Xeon).", "HSE06 DFPT permittivity and Born charges with their ground state (36 atoms, 24 k-points, further k-points of its own for the field's response, spin-polarised): 31 min on 32 vCPUs (Intel Xeon).", "PBEsol+U single point, 3 runs (36 atoms, spin-polarised): from 17 s (24 k-points) to 72 s (84 k-points) on 16 vCPUs (Intel Xeon), summing to 1.9 min.", "PBEsol+U search for the lowest filling of the orbitals (36 atoms, 6 k-points, spin-polarised, light settings): 40 s on 4 vCPUs (Intel Xeon).", "PBEsol+U relaxation (36 atoms, 24 k-points, spin-polarised, 5 steps): 30 s on 16 vCPUs (Intel Xeon).", "PBEsol+U single point with band energies, 3 runs (36 atoms, 84 k-points, spin-polarised): from 99 s (bands at 30 k-points) to 2.8 min (bands at 76 k-points) on 16 vCPUs (Intel Xeon), summing to 6.7 min.", "PBEsol+U DFPT Γ-point phonons, permittivity and Born charges with their ground state (36 atoms, 60 k-points, further k-points of its own for the field's response, spin-polarised): 35 min on 16 vCPUs (Intel Xeon).", "Together these used 90 vCPU-hours."]}}